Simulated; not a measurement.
{"formula": "SrAlF5", "space_group": "P2_1/c", "property": "doping limits", "method": {"name": "r²SCAN supercells of the charged native defects, at one k-point, corrected for their size, and set against HSE06's band edges", "program": "VASP 6.6.1, with our DFT code for the band edges and the permittivity, and pydefect 0.10.1 for the correction", "known_error": "Where two crystals' limits differed by 0.75 eV or more, the one with the lower value had reached the higher measured carrier density in 26 of 26 p-type pairs, mostly against three oxides, and 36 of 47 n-type ones, and in wide gaps the limits can be too hopeful by 0.7 eV or more."}, "notes": ["The limits are from vacancies of Sr, Al and F; interstitial Sr, Al and F; the antisites F on Sr, F on Al, Sr on F, Al on F and Al on Sr. Of the sites of F, only three were calculated. Net charges are in brackets, with any spin. With its electrons paired, each is taken at its usual charges, or, if it has none, at growing charges of both signs, up to one that is too great for it, and beyond 4 only as far as its ions' full charges lead. Unpaired electrons are tried where one of those states has a level for them. A listed state needn't be the defect's stable one anywhere in the gap, and at a high charge may include carriers that the host traps beside it. The supercell has 112 atoms, and its images lie 11.6 Å apart. There, at one mean-value k-point, away from Γ, VASP relaxed 107 defect structures with PBEsol, and then, with r²SCAN, each defect's best at each charge that it held. A relaxation stops, often at its first step in the second functional, once it is predicted to gain under 4 meV more in the first or 8 meV in the second, and that gain is counted. One that runs out of steps may have up to 50 meV left. The size correction (after Kumagai and Oba) uses a static permittivity of 6.6 to 7.2 by axis.", "A limit is the Fermi level at which the first of these native defects costs nothing, and says nothing of whether a dopant dissolves or is shallow. The growth may be as rich in F as the element is at 0 K, and isn't limited by the hot gas.", "The remaining notes are on the crystal's structure and ground state.", "The gap of a halide in r²SCAN is typically 25 to 35% too narrow, by our tests."], "caution": "Some of these results are doubtful; see the notes after them.", "values": {"host_band_gap_eV": 9.82, "p_type_limit_above_valence_band_eV": 0.62, "n_type_limit_below_conduction_band_eV": null, "growth_for_these_limits": "the best for each doping", "are_only_lower_bounds": true}, "structure": {"cell": {"a": 8.93, "b": 7.446, "c": 13.425, "beta": 127.51}, "sites": [["Sr", "4e", 0.1752, 0.2183, 0.3595], ["Sr", "4e", 0.2642, 0.7202, 0.5395], ["Al", "4e", 0.2961, 0.206, 0.6641], ["Al", "4e", 0.3052, 0.6962, 0.3133], ["F", "4e", 0.0747, 0.2142, 0.6367], ["F", "4e", 0.1179, 0.7303, 0.1507], ["F", "4e", 0.1517, 0.5616, 0.3314], ["F", "4e", 0.2226, 0.611, 0.8489], ["F", "4e", 0.2295, 0.0511, 0.5428], ["F", "4e", 0.2392, 0.1111, 0.0604], ["F", "4e", 0.3704, 0.0122, 0.7757], ["F", "4e", 0.3978, 0.1628, 0.3023], ["F", "4e", 0.458, 0.6901, 0.7865], ["F", "4e", 0.4906, 0.6811, 0.4766]], "relaxed_in": "r²SCAN", "starting_structure": "a measured one from the Crystallography Open Database"}, "ground_state": {"method": "r²SCAN", "program": "our DFT code", "energy_above_hull_meV_per_atom": 0, "magnetic_order": "none"}, "notes_on_the_results": {"notes": ["Aligned by the mean electrostatic potential, HSE06's valence-band top lies 1.12 eV below r²SCAN's, and its conduction-band bottom 0.26 eV above r²SCAN's, whose gap is 8.44 eV with the supercell's settings. The chemical potentials are bounded by the crystal's competing phases, calculated in our DFT code with r²SCAN at 0 K. Any lower form of its own formula is ignored.", "p-type limit: 0.62 eV, counted from the valence-band top into the gap. With the Fermi level there, the F vacancy (+) costs nothing. This is in the growth that favours p-type doping most, with chemical potentials, counted from the elements at 0 K, of −12.72 eV for Sr, −15.67 eV for Al and 0.00 eV for F, in equilibrium with F₂ and solid Sr₅Al₂F₁₆ from the Materials Project.", "In that growth, with the Fermi level at the valence-band top, the formation energies, in the order in which the donors would pin it, are −0.62 eV for the F vacancy (+), −0.20 eV for interstitial F (+), −0.36 eV for interstitial Al (3+), −0.23 eV for interstitial Sr (2+), 0.45 eV for Sr on F (3+), 0.70 eV for Al on Sr (2+, spin 1/2), 1.70 eV for Al on F (4+), 0.85 eV for F on Al (+, spin 1/2), 1.47 eV for Al on Sr (+), 6.49 eV for Al on F (3+, spin 1/2), 6.68 eV for Sr on F (2+, spin 1/2), 7.93 eV for interstitial Al (2+, spin 1/2), 11.10 eV for Al on F (2+), 8.16 eV for interstitial Sr (+, spin 1/2), 13.78 eV for Sr on F (+) and 18.98 eV for Al on F (+, spin 1/2). Around the F vacancy (+), its nearest Al (at first 1.81 Å away) moves about 0.15 Å outwards.", "n-type limit: not settled, since a calculation gave no energy for the F vacancy (−), which might pin first. The structures that did settle put it at 1.25 eV or more, counted from the conduction-band bottom into the gap. With the Fermi level at that value, the Sr vacancy (2−) costs nothing. This is with chemical potentials, counted from the elements at 0 K, of −2.28 eV for Sr, 0.00 eV for Al and −5.22 eV for F, in equilibrium with elemental Al and solid Sr₅Al₂F₁₆ from the Materials Project.", "In that growth, with the Fermi level at the conduction-band bottom, the formation energies, in the order in which the acceptors would pin it, are −2.49 eV for the Sr vacancy (2−), −0.99 eV for interstitial F (−), −2.59 eV for F on Sr (3−), −2.45 eV for the Al vacancy (3−), −2.97 eV for F on Al (4−), 1.86 eV for Al on F (4−), 1.98 eV for Al on F (3−, spin 1/2), 2.57 eV for F on Al (3−, spin 1/2), 2.44 eV for Al on F (2−), 3.34 eV for the Al vacancy (2−, spin 1/2), 3.53 eV for F on Sr (2−, spin 1/2), 6.09 eV for Sr on F (2−, spin 1/2), 3.32 eV for Al on F (−, spin 1/2), 8.71 eV for F on Al (2−), 5.17 eV for the Sr vacancy (−, spin 1/2), 6.07 eV for Sr on F (−), 10.50 eV for F on Sr (−) and 15.55 eV for F on Al (−, spin 1/2). Where a defect costs more at a greater charge, by these energies it never takes that charge with the Fermi level in the gap. For Sr on F (3−) and a lower form of Al on F (4−) there is only a rough estimate from PBEsol, by which each would pin the Fermi level later. Around the Sr vacancy (2−), its 9 nearest F (at first 2.49 to 2.67 Å away) move about 0.15 Å outwards.", "HSE06 often falls short in a gap this wide. DD-RSH-CAM, a hybrid whose exact exchange follows the crystal's screening in r²SCAN, puts the band edges 14.2 eV apart, by our DFT code and without spin–orbit coupling. With its edges in place of HSE06's, the same defects would give a p-type limit of 3.92 eV. That can't be trusted across so large a difference, but the limits from HSE06 are probably too hopeful.", "F on Sr (+) and F on Al (2+) are left out, since each doesn't hold that charge here, and takes electrons from the valence band or from distant atoms. Whether a defect holds a charge was tested only in PBEsol or r²SCAN, so a state that is left out might be held with the Fermi level between r²SCAN's band edge and HSE06's. The p-type limit lies beyond r²SCAN's own band edge, so such a state could pin the Fermi level sooner. One of the runs for F on Al (2−) gave no usable energy, so a cheaper form may have been missed.", "A self-trapped hole in the perfect crystal, which isn't counted here, costs nothing with the Fermi level 1.99 eV above the valence-band top, so by this method it pins the Fermi level there first."]}, "run_times": {"this_property": ["Our DFT code, r²SCAN single point (56 atoms, 18 k-points): 13 s on 16 vCPUs (Intel Xeon).", "Our DFT code, HSE06 single point with band energies (56 atoms, 8 k-points, bands at 2 k-points): 1.7 min on 32 vCPUs (AMD EPYC).", "Our DFT code, r²SCAN single point with band energies (56 atoms, 36 k-points, bands at 4 k-points): 33 s on 16 vCPUs (Intel Xeon).", "Our DFT code, r²SCAN DFPT Γ-point phonons, permittivity and Born charges with their ground state (56 atoms, 18 k-points, further k-points of its own for the field's response): 5.7 min on 16 vCPUs (Intel Xeon).", "pydefect, finite-size charge corrections, 139 runs: 1 to 4 s each on 4 vCPUs, summing to 5.0 min.", "Our DFT code, r²SCAN DFPT permittivity and Born charges with their ground state (56 atoms, 18 k-points, further k-points of its own for the field's response): 51 s on 16 vCPUs (Intel Xeon).", "Our DFT code, RPA@r²SCAN dielectric matrix at one q-point with its ground state (56 atoms, 2 k-points, 2,954 empty bands, 100 eV screening cutoff): 4.0 min on 16 vCPUs (Intel Xeon).", "Our DFT code, DD-RSH-CAM single point (56 atoms, 8 k-points): 2.4 min on 32 vCPUs (Intel Xeon).", "Our DFT code, DD-RSH-CAM's screened stand-in single point with band energies (56 atoms, 8 k-points, bands at 2 k-points): 1.9 min on 32 vCPUs (AMD EPYC).", "Its runs, timed or not, include those on the perfect crystal, and any on an element, but not those behind its hull of competing phases."]}}